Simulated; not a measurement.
{"material": "amorphous Ti₀.₆Ga₀.₄O₁.₃₁N₀.₃₃ on GaN", "family": "amorphous insulators on GaN and silicon carbide", "design": {"channel": "GaN", "host": "Ti", "guest": "Ga", "share": 0.4, "nitrogen": 0.2}, "what": "one periodic stack of amorphous Ti₀.₆Ga₀.₄O₁.₃₁N₀.₃₃ and GaN(0001), with two interfaces", "formula": "Ga138Ti27H18N136O66", "method": "Quenched from the melt with the learned potential PET-MAD, and partly relaxed in r²SCAN with the channel's inner planes held. The barriers use this stack's line-up, HSE06 edges for the channel, and dielectric-dependent PBE0 edges for the vibrating glass. The channel is two mirrored halves, whose backs are capped with hydrogen and face each other across a gap.", "check_against_measurements": {"summary": "Barriers for holes were compared with 18 photoemission values from three groups, mostly of simple oxides on GaN. A change of insulator within one group's values was 0.63 eV off, against 1.03 eV for predicting no change, but among the metal oxides alone it was hardly better than predicting no change. Barriers for electrons failed the same check (1.6 eV off, no better than no change), and oxynitrides, the interface's own dipole and the other properties are unchecked.", "properties": {"barrier for holes": {"bar": "missed, with an error in a change of 0.63 eV, where 0.5 was allowed and predicting no change gives 1.03", "least_change_taken_as_resolved": "0.65 eV"}}, "failed": {"barrier for electrons": "an error in a change of 1.63 eV, against a bar of 0.50 and 1.60 for predicting no change"}}, "known_limit": "Against 12 measured cases on GaN and SiC, ten of this method's conduction edges were within about 0.8 eV, as often high as low. MgO's was about 3 eV too low, and that of an oxide of Al and Ti 1.5 eV too high. So a change in the barrier for electrons between insulators was no better than predicting none.", "caveats": ["By our own rule, a cell is partly crystallised if its cations' strongest Bragg peak is over half a perfect crystal's. Glassy ones have 0.15 to 0.4 of it, and some lie between.", "The hybrid's gaps of these glasses can miss those of real films by about 2 eV either way. Silica's is 9.9 eV against a measured 8.9 (Afanas'ev and Stesmans, 2000), and MgO's barriers on GaN are 2.3 eV for holes and 0.1 for electrons, against a measured 1.2 and 2.8 (Supardan and colleagues, 2019)."], "against_photoemission": "This very pair wasn't compared. In the check's TiO₂ on GaN, the insulator's conduction edge over the channel's valence edge is 0.53 eV above one group's measured value, and the barrier for holes is 0.34 eV above one group's measured value. Nitrogen moves the valence edge, and this design may miss by another amount.", "quench_ps": 14.1, "partly_crystallised": false, "strongest_bragg_peak_of_the_cations": 0.322, "barriers_ev": {"electrons": 0.644, "holes": 0.248}, "r2scan_gap_at_one_k_point_ev": 1.783, "largest_force_left_ev_angstrom": 0.147, "structure_from_learned_potential": {"lattice_angstrom": [[9.567, 5.524, 0.0], [-9.567, 5.524, 0.0], [0.0, 0.0, 46.413]], "sites_fractional": [["Ga", 0.0055, 0.5104, 0.6049], ["Ga", 0.1703, 0.8417, 0.6019], ["Ga", 0.0011, 0.0036, 0.6023], ["Ga", 0.1708, 0.3376, 0.5972], ["Ga", 0.3409, 0.6776, 0.6055], ["Ga", 0.3386, 0.1714, 0.6057], ["Ga", 0.5028, 0.5011, 0.6046], ["Ga", 0.665, 0.8346, 0.6051], ["Ga", 0.5058, 0.0107, 0.6061], ["Ga", 0.6752, 0.3385, 0.6074], ["Ga", 0.834, 0.6693, 0.6066], ["Ga", 0.8358, 0.1699, 0.6027], ["N", 0.1719, 0.6726, 0.5907], ["N", 0.3385, 0.0069, 0.5901], ["N", 0.169, 0.1702, 0.5895], ["N", 0.3367, 0.5065, 0.5906], ["N", 0.504, 0.8413, 0.5903], ["N", 0.507, 0.3366, 0.592], ["N", 0.6687, 0.6692, 0.5913], ["N", 0.8335, 0.001, 0.5901], ["N", 0.6721, 0.1745, 0.5902], ["N", 0.8379, 0.5062, 0.5913], ["N", 0.9982, 0.8347, 0.5904], ["N", 0.0041, 0.3416, 0.5912], ["Ga", 0.1677, 0.6672, 0.5486], ["Ga", 0.3351, 0.0013, 0.5485], ["Ga", 0.1674, 0.1655, 0.5474], ["Ga", 0.3359, 0.5031, 0.5479], ["Ga", 0.5009, 0.8351, 0.5488], ["Ga", 0.5015, 0.3334, 0.5495], ["Ga", 0.6677, 0.6675, 0.5491], ["Ga", 0.8324, 0.9992, 0.5483], ["Ga", 0.6661, 0.1675, 0.5488], ["Ga", 0.833, 0.5005, 0.5493], ["Ga", 0.9988, 0.8322, 0.5484], ["Ga", 0.9988, 0.3345, 0.5479], ["N", 0.0, 0.5, 0.5348], ["N", 0.1667, 0.8333, 0.5348], ["N", 0.0, 0.0, 0.5348], ["N", 0.1667, 0.3333, 0.5348], ["N", 0.3333, 0.6667, 0.5348], ["N", 0.3333, 0.1667, 0.5348], ["N", 0.5, 0.5, 0.5348], ["N", 0.6667, 0.8333, 0.5348], ["N", 0.5, 0.0, 0.5348], ["N", 0.6667, 0.3333, 0.5348], ["N", 0.8333, 0.6667, 0.5348], ["N", 0.8333, 0.1667, 0.5348], ["Ga", 0.0, 0.5, 0.4926], ["Ga", 0.1667, 0.8333, 0.4926], ["Ga", 0.0, 0.0, 0.4926], ["Ga", 0.1667, 0.3333, 0.4926], ["Ga", 0.3333, 0.6667, 0.4926], ["Ga", 0.3333, 0.1667, 0.4926], ["Ga", 0.5, 0.5, 0.4926], ["Ga", 0.6667, 0.8333, 0.4926], ["Ga", 0.5, 0.0, 0.4926], ["Ga", 0.6667, 0.3333, 0.4926], ["Ga", 0.8333, 0.6667, 0.4926], ["Ga", 0.8333, 0.1667, 0.4926], ["N", 0.1667, 0.6667, 0.4788], ["N", 0.3333, 1.0, 0.4788], ["N", 0.1667, 0.1667, 0.4788], ["N", 0.3333, 0.5, 0.4788], ["N", 0.5, 0.8333, 0.4788], ["N", 0.5, 0.3333, 0.4788], ["N", 0.6667, 0.6667, 0.4788], ["N", 0.8333, 1.0, 0.4788], ["N", 0.6667, 0.1667, 0.4788], ["N", 0.8333, 0.5, 0.4788], ["N", 0.0, 0.8333, 0.4788], ["N", 1.0, 0.3333, 0.4788], ["Ga", 0.1667, 0.6667, 0.4366], ["Ga", 0.3333, 1.0, 0.4366], ["Ga", 0.1667, 0.1667, 0.4366], ["Ga", 0.3333, 0.5, 0.4366], ["Ga", 0.5, 0.8333, 0.4366], ["Ga", 0.5, 0.3333, 0.4366], ["Ga", 0.6667, 0.6667, 0.4366], ["Ga", 0.8333, 1.0, 0.4366], ["Ga", 0.6667, 0.1667, 0.4366], ["Ga", 0.8333, 0.5, 0.4366], ["Ga", 0.0, 0.8333, 0.4366], ["Ga", 1.0, 0.3333, 0.4366], ["N", 0.0, 0.5, 0.4229], ["N", 0.1667, 0.8333, 0.4229], ["N", 0.0, 0.0, 0.4229], ["N", 0.1667, 0.3333, 0.4229], ["N", 0.3333, 0.6667, 0.4229], ["N", 0.3333, 0.1667, 0.4229], ["N", 0.5, 0.5, 0.4229], ["N", 0.6667, 0.8333, 0.4229], ["N", 0.5, 0.0, 0.4229], ["N", 0.6667, 0.3333, 0.4229], ["N", 0.8333, 0.6667, 0.4229], ["N", 0.8333, 0.1667, 0.4229], ["Ga", 0.0, 0.5, 0.3807], ["Ga", 0.1667, 0.8333, 0.3807], ["Ga", 0.0, 0.0, 0.3807], ["Ga", 0.1667, 0.3333, 0.3807], ["Ga", 0.3333, 0.6667, 0.3807], ["Ga", 0.3333, 0.1667, 0.3807], ["Ga", 0.5, 0.5, 0.3807], ["Ga", 0.6667, 0.8333, 0.3807], ["Ga", 0.5, 0.0, 0.3807], ["Ga", 0.6667, 0.3333, 0.3807], ["Ga", 0.8333, 0.6667, 0.3807], ["Ga", 0.8333, 0.1667, 0.3807], ["N", 0.1667, 0.6667, 0.3669], ["N", 0.3333, 1.0, 0.3669], ["N", 0.1667, 0.1667, 0.3669], ["N", 0.3333, 0.5, 0.3669], ["N", 0.5, 0.8333, 0.3669], ["N", 0.5, 0.3333, 0.3669], ["N", 0.6667, 0.6667, 0.3669], ["N", 0.8333, 1.0, 0.3669], ["N", 0.6667, 0.1667, 0.3669], ["N", 0.8333, 0.5, 0.3669], ["N", 0.0, 0.8333, 0.3669], ["N", 1.0, 0.3333, 0.3669], ["H", 0.3333, 1.0, 0.3449], ["H", 0.1667, 0.1667, 0.3449], ["H", 0.3333, 0.5, 0.3449], ["H", 0.5, 0.8333, 0.3449], ["H", 0.6667, 0.6667, 0.3449], ["H", 0.6667, 0.1667, 0.3449], ["H", 0.8333, 0.5, 0.3449], ["H", 0.0, 0.8333, 0.3449], ["H", 1.0, 0.3333, 0.3449], ["Ga", 0.9961, 0.4942, 0.0023], ["Ga", 0.1668, 0.8305, 0.9998], ["Ga", 0.9987, 0.997, 0.0004], ["Ga", 0.1683, 0.3317, 0.9983], ["Ga", 0.3297, 0.6608, 0.0032], ["Ga", 0.3323, 0.161, 0.998], ["Ga", 0.4979, 0.4966, 0.0015], ["Ga", 0.6671, 0.8321, 0.9999], ["Ga", 0.5014, 0.9975, 0.9994], ["Ga", 0.662, 0.3324, 0.9987], ["Ga", 0.8342, 0.6679, 0.0013], ["Ga", 0.8315, 0.1626, 0.0014], ["N", 0.1624, 0.6619, 0.0152], ["N", 0.3362, 0.999, 0.0133], ["N", 0.1675, 0.1642, 0.0129], ["N", 0.3311, 0.4941, 0.0151], ["N", 0.4997, 0.8309, 0.0134], ["N", 0.4953, 0.3285, 0.0139], ["N", 0.6641, 0.6651, 0.0139], ["N", 0.8324, 0.9976, 0.0144], ["N", 0.666, 0.167, 0.0131], ["N", 0.8292, 0.4975, 0.0133], ["N", 0.0021, 0.8333, 0.0145], ["N", 0.9993, 0.3279, 0.0139], ["Ga", 0.166, 0.6667, 0.0566], ["Ga", 0.3338, 0.0004, 0.0555], ["Ga", 0.1675, 0.1668, 0.0552], ["Ga", 0.3327, 0.4983, 0.0565], ["Ga", 0.5005, 0.8336, 0.0559], ["Ga", 0.4989, 0.332, 0.0557], ["Ga", 0.6661, 0.6666, 0.056], ["Ga", 0.8336, 0.9996, 0.0563], ["Ga", 0.6663, 0.1671, 0.0556], ["Ga", 0.8323, 0.4994, 0.0559], ["Ga", 0.001, 0.8338, 0.0561], ["Ga", 0.0008, 0.3325, 0.056], ["N", 0.0, 0.5, 0.0697], ["N", 0.1667, 0.8333, 0.0697], ["N", 0.0, 0.0, 0.0697], ["N", 0.1667, 0.3333, 0.0697], ["N", 0.3333, 0.6667, 0.0697], ["N", 0.3333, 0.1667, 0.0697], ["N", 0.5, 0.5, 0.0697], ["N", 0.6667, 0.8333, 0.0697], ["N", 0.5, 0.0, 0.0697], ["N", 0.6667, 0.3333, 0.0697], ["N", 0.8333, 0.6667, 0.0697], ["N", 0.8333, 0.1667, 0.0697], ["Ga", 0.0, 0.5, 0.1119], ["Ga", 0.1667, 0.8333, 0.1119], ["Ga", 0.0, 0.0, 0.1119], ["Ga", 0.1667, 0.3333, 0.1119], ["Ga", 0.3333, 0.6667, 0.1119], ["Ga", 0.3333, 0.1667, 0.1119], ["Ga", 0.5, 0.5, 0.1119], ["Ga", 0.6667, 0.8333, 0.1119], ["Ga", 0.5, 0.0, 0.1119], ["Ga", 0.6667, 0.3333, 0.1119], ["Ga", 0.8333, 0.6667, 0.1119], ["Ga", 0.8333, 0.1667, 0.1119], ["N", 0.1667, 0.6667, 0.1257], ["N", 0.3333, 1.0, 0.1257], ["N", 0.1667, 0.1667, 0.1257], ["N", 0.3333, 0.5, 0.1257], ["N", 0.5, 0.8333, 0.1257], ["N", 0.5, 0.3333, 0.1257], ["N", 0.6667, 0.6667, 0.1257], ["N", 0.8333, 1.0, 0.1257], ["N", 0.6667, 0.1667, 0.1257], ["N", 0.8333, 0.5, 0.1257], ["N", 0.0, 0.8333, 0.1257], ["N", 1.0, 0.3333, 0.1257], ["Ga", 0.1667, 0.6667, 0.1679], ["Ga", 0.3333, 1.0, 0.1679], ["Ga", 0.1667, 0.1667, 0.1679], ["Ga", 0.3333, 0.5, 0.1679], ["Ga", 0.5, 0.8333, 0.1679], ["Ga", 0.5, 0.3333, 0.1679], ["Ga", 0.6667, 0.6667, 0.1679], ["Ga", 0.8333, 1.0, 0.1679], ["Ga", 0.6667, 0.1667, 0.1679], ["Ga", 0.8333, 0.5, 0.1679], ["Ga", 0.0, 0.8333, 0.1679], ["Ga", 1.0, 0.3333, 0.1679], ["N", 0.0, 0.5, 0.1817], ["N", 0.1667, 0.8333, 0.1817], ["N", 0.0, 0.0, 0.1817], ["N", 0.1667, 0.3333, 0.1817], ["N", 0.3333, 0.6667, 0.1817], ["N", 0.3333, 0.1667, 0.1817], ["N", 0.5, 0.5, 0.1817], ["N", 0.6667, 0.8333, 0.1817], ["N", 0.5, 0.0, 0.1817], ["N", 0.6667, 0.3333, 0.1817], ["N", 0.8333, 0.6667, 0.1817], ["N", 0.8333, 0.1667, 0.1817], ["Ga", 0.0, 0.5, 0.2238], ["Ga", 0.1667, 0.8333, 0.2238], ["Ga", 0.0, 0.0, 0.2238], ["Ga", 0.1667, 0.3333, 0.2238], ["Ga", 0.3333, 0.6667, 0.2238], ["Ga", 0.3333, 0.1667, 0.2238], ["Ga", 0.5, 0.5, 0.2238], ["Ga", 0.6667, 0.8333, 0.2238], ["Ga", 0.5, 0.0, 0.2238], ["Ga", 0.6667, 0.3333, 0.2238], ["Ga", 0.8333, 0.6667, 0.2238], ["Ga", 0.8333, 0.1667, 0.2238], ["N", 0.1667, 0.6667, 0.2376], ["N", 0.3333, 1.0, 0.2376], ["N", 0.1667, 0.1667, 0.2376], ["N", 0.3333, 0.5, 0.2376], ["N", 0.5, 0.8333, 0.2376], ["N", 0.5, 0.3333, 0.2376], ["N", 0.6667, 0.6667, 0.2376], ["N", 0.8333, 1.0, 0.2376], ["N", 0.6667, 0.1667, 0.2376], ["N", 0.8333, 0.5, 0.2376], ["N", 0.0, 0.8333, 0.2376], ["N", 1.0, 0.3333, 0.2376], ["H", 0.3333, 1.0, 0.2596], ["H", 0.1667, 0.1667, 0.2596], ["H", 0.3333, 0.5, 0.2596], ["H", 0.5, 0.8333, 0.2596], ["H", 0.6667, 0.6667, 0.2596], ["H", 0.6667, 0.1667, 0.2596], ["H", 0.8333, 0.5, 0.2596], ["H", 0.0, 0.8333, 0.2596], ["H", 1.0, 0.3333, 0.2596], ["Ti", 0.6033, 0.435, 0.7681], ["O", 0.0106, 0.5693, 0.7465], ["Ti", 0.3573, 0.5179, 0.9394], ["N", 0.7166, 0.0473, 0.8446], ["O", 0.7159, 0.1763, 0.7429], ["O", 0.2589, 0.0096, 0.8044], ["Ti", 0.5281, 0.1114, 0.7497], ["Ti", 0.6812, 0.0137, 0.9394], ["O", 0.8738, 0.3758, 0.6971], ["N", 0.3226, 0.143, 0.9548], ["O", 0.9932, 0.8715, 0.9138], ["N", 0.2051, 0.7608, 0.698], ["O", 0.691, 0.4531, 0.8604], ["O", 0.6958, 0.8708, 0.96], ["O", 0.637, 0.6582, 0.861], ["Ga", 0.3018, 0.684, 0.7137], ["O", 0.1996, 0.2801, 0.7899], ["O", 0.9542, 0.828, 0.7447], ["Ti", 0.8265, 0.9904, 0.6599], ["O", 0.8115, 0.9718, 0.7447], ["O", 0.7561, 0.9353, 0.9082], ["Ti", 0.8877, 0.634, 0.7396], ["O", 0.605, 0.7498, 0.7488], ["O", 0.4938, 0.8317, 0.7019], ["O", 0.9124, 0.7884, 0.8595], ["O", 0.52, 0.0125, 0.7874], ["N", 0.8582, 0.9004, 0.6926], ["Ga", 0.7772, 0.7103, 0.6792], ["Ti", 0.8283, 0.1407, 0.8762], ["Ti", 0.4835, 0.3135, 0.9376], ["O", 0.758, 0.6372, 0.7682], ["Ga", 0.3086, 0.0939, 0.8384], ["O", 0.1956, 0.6342, 0.8616], ["N", 0.6068, 0.667, 0.6973], ["Ti", 0.0353, 0.4796, 0.8845], ["Ti", 0.4692, 0.5874, 0.7299], ["O", 0.9119, 0.3193, 0.8573], ["O", 0.5053, 0.8111, 0.8694], ["Ti", 0.6851, 0.8778, 0.714], ["O", 0.6251, 0.3352, 0.96], ["O", 0.478, 0.4853, 0.961], ["O", 0.997, 0.0014, 0.6426], ["Ga", 0.1544, 0.648, 0.949], ["Ti", 0.7991, 0.8338, 0.769], ["O", 0.3762, 0.846, 0.826], ["N", 0.5224, 0.0363, 0.6464], ["O", 0.71, 0.8182, 0.8075], ["O", 0.8522, 0.6148, 0.7006], ["N", 0.3514, 0.7011, 0.6465], ["O", 0.7503, 0.434, 0.7451], ["O", 0.1641, 0.9958, 0.6967], ["O", 0.478, 0.501, 0.6435], ["N", 0.3699, 0.9181, 0.9048], ["Ga", 0.917, 0.3354, 0.8178], ["O", 0.1227, 0.1427, 0.9032], ["O", 0.9005, 0.1727, 0.803], ["O", 0.3266, 0.2704, 0.8448], ["O", 0.3734, 0.387, 0.9127], ["Ti", 0.471, 0.623, 0.6665], ["N", 0.7268, 0.3469, 0.6473], ["O", 0.4753, 0.4442, 0.7461], ["Ga", 0.324, 0.9678, 0.9408], ["O", 0.0269, 0.5497, 0.6456], ["Ti", 0.3468, 0.7446, 0.8917], ["Ti", 0.3161, 0.8987, 0.789], ["Ti", 0.1368, 0.5342, 0.7669], ["O", 0.502, 0.1372, 0.8469], ["O", 0.9997, 0.4816, 0.9621], ["Ti", 0.8579, 0.347, 0.7355], ["O", 0.836, 0.7093, 0.9631], ["Ti", 0.0405, 0.1818, 0.7711], ["N", 0.5532, 0.4562, 0.8083], ["O", 0.0954, 0.4728, 0.8081], ["N", 0.4536, 0.6761, 0.915], ["N", 0.1614, 0.3233, 0.9563], ["O", 0.8229, 0.6415, 0.6469], ["N", 0.1846, 0.8183, 0.9603], ["O", 0.1611, 0.8501, 0.6417], ["O", 0.7636, 0.3564, 0.8106], ["O", 0.328, 0.9352, 0.7503], ["O", 0.8258, 0.1634, 0.9597], ["Ga", 0.3468, 0.3919, 0.8125], ["O", 0.0054, 0.3361, 0.7561], ["Ga", 0.9957, 0.3233, 0.9451], ["Ti", 0.2622, 0.6444, 0.8246], ["O", 0.1988, 0.7062, 0.7897], ["Ga", 0.5067, 0.8779, 0.6613], ["Ga", 0.2961, 0.9486, 0.7101], ["O", 0.1954, 0.9947, 0.8673], ["Ti", 0.8612, 0.4911, 0.6678], ["N", 0.6573, 0.8317, 0.6468], ["Ga", 0.0128, 0.977, 0.7183], ["Ga", 0.1631, 0.0101, 0.6572], ["Ti", 0.845, 0.8314, 0.9384], ["Ga", 0.5069, 0.0906, 0.8895], ["O", 0.9496, 0.3108, 0.9075], ["O", 0.302, 0.6196, 0.9644], ["O", 0.3393, 0.5441, 0.696], ["O", 0.9919, 0.0034, 0.9601], ["Ti", 0.0293, 0.9569, 0.8796], ["O", 0.678, 0.1108, 0.9023], ["O", 0.4988, 0.237, 0.9051], ["Ti", 0.2546, 0.2985, 0.8819], ["N", 0.3847, 0.5762, 0.8197], ["O", 0.9306, 0.5622, 0.8874], ["O", 0.7323, 0.0453, 0.6882], ["Ti", 0.8019, 0.63, 0.8787], ["Ga", 0.1924, 0.7147, 0.6593], ["Ti", 0.6214, 0.349, 0.8304], ["O", 0.4715, 0.1049, 0.7127], ["O", 0.9499, 0.9883, 0.7906], ["Ga", 0.5512, 0.0036, 0.8265], ["O", 0.7288, 0.6778, 0.9103], ["N", 0.3018, 0.5936, 0.7481], ["Ti", 0.848, 0.0062, 0.823], ["O", 0.1801, 0.3946, 0.8745], ["O", 0.5246, 0.9994, 0.9582], ["O", 0.3041, 0.1668, 0.6434], ["O", 0.519, 0.2452, 0.7708], ["O", 0.9444, 0.0586, 0.8585], ["Ga", 0.1529, 0.1511, 0.9433], ["Ti", 0.6107, 0.7559, 0.8915], ["Ga", 0.6968, 0.1703, 0.6614], ["O", 0.8489, 0.1612, 0.6422], ["O", 0.0904, 0.1381, 0.7385], ["O", 0.1765, 0.5863, 0.9138], ["Ga", 0.579, 0.6427, 0.8233]]}, "structure_after_r2scan": {"lattice_angstrom": [[9.567, 5.524, 0.0], [-9.567, 5.524, 0.0], [0.0, 0.0, 46.413]], "sites_fractional": [["Ga", 0.0046, 0.5097, 0.6051], ["Ga", 0.1697, 0.8412, 0.6022], ["Ga", 0.0003, 0.003, 0.6025], ["Ga", 0.1703, 0.3369, 0.5977], ["Ga", 0.3398, 0.6767, 0.6057], ["Ga", 0.3374, 0.1707, 0.6056], ["Ga", 0.5017, 0.5005, 0.6046], ["Ga", 0.664, 0.834, 0.6052], ["Ga", 0.5052, 0.01, 0.6063], ["Ga", 0.6744, 0.3378, 0.6074], ["Ga", 0.8333, 0.6681, 0.6068], ["Ga", 0.8349, 0.1691, 0.603], ["N", 0.171, 0.6722, 0.5908], ["N", 0.3379, 0.0061, 0.5901], ["N", 0.168, 0.1696, 0.5895], ["N", 0.3361, 0.5061, 0.5906], ["N", 0.503, 0.8403, 0.5903], ["N", 0.5059, 0.336, 0.592], ["N", 0.6684, 0.6685, 0.5914], ["N", 0.833, 0.0009, 0.59], ["N", 0.6717, 0.1739, 0.5903], ["N", 0.8374, 0.5055, 0.5914], ["N", 0.9977, 0.8341, 0.5905], ["N", 0.0034, 0.3409, 0.5914], ["Ga", 0.1676, 0.6673, 0.5488], ["Ga", 0.3351, 0.0012, 0.5487], ["Ga", 0.1673, 0.1656, 0.5476], ["Ga", 0.3357, 0.503, 0.5481], ["Ga", 0.5007, 0.8351, 0.549], ["Ga", 0.5015, 0.3333, 0.5495], ["Ga", 0.6678, 0.6675, 0.5493], ["Ga", 0.8323, 0.9992, 0.5484], ["Ga", 0.666, 0.1674, 0.5489], ["Ga", 0.833, 0.5005, 0.5494], ["Ga", 0.9986, 0.8321, 0.5486], ["Ga", 0.9988, 0.3345, 0.5481], ["N", 0.0, 0.5, 0.5348], ["N", 0.1667, 0.8333, 0.5348], ["N", 0.0, 0.0, 0.5348], ["N", 0.1667, 0.3333, 0.5348], ["N", 0.3333, 0.6667, 0.5348], ["N", 0.3333, 0.1667, 0.5348], ["N", 0.5, 0.5, 0.5348], ["N", 0.6667, 0.8333, 0.5348], ["N", 0.5, 0.0, 0.5348], ["N", 0.6667, 0.3333, 0.5348], ["N", 0.8333, 0.6667, 0.5348], ["N", 0.8333, 0.1667, 0.5348], ["Ga", 0.0, 0.5, 0.4926], ["Ga", 0.1667, 0.8333, 0.4926], ["Ga", 0.0, 0.0, 0.4926], ["Ga", 0.1667, 0.3333, 0.4926], ["Ga", 0.3333, 0.6667, 0.4926], ["Ga", 0.3333, 0.1667, 0.4926], ["Ga", 0.5, 0.5, 0.4926], ["Ga", 0.6667, 0.8333, 0.4926], ["Ga", 0.5, 0.0, 0.4926], ["Ga", 0.6667, 0.3333, 0.4926], ["Ga", 0.8333, 0.6667, 0.4926], ["Ga", 0.8333, 0.1667, 0.4926], ["N", 0.1667, 0.6667, 0.4788], ["N", 0.3333, 1.0, 0.4788], ["N", 0.1667, 0.1667, 0.4788], ["N", 0.3333, 0.5, 0.4788], ["N", 0.5, 0.8333, 0.4788], ["N", 0.5, 0.3333, 0.4788], ["N", 0.6667, 0.6667, 0.4788], ["N", 0.8333, 1.0, 0.4788], ["N", 0.6667, 0.1667, 0.4788], ["N", 0.8333, 0.5, 0.4788], ["N", 0.0, 0.8333, 0.4788], ["N", 1.0, 0.3333, 0.4788], ["Ga", 0.1667, 0.6667, 0.4366], ["Ga", 0.3333, 1.0, 0.4366], ["Ga", 0.1667, 0.1667, 0.4366], ["Ga", 0.3333, 0.5, 0.4366], ["Ga", 0.5, 0.8333, 0.4366], ["Ga", 0.5, 0.3333, 0.4366], ["Ga", 0.6667, 0.6667, 0.4366], ["Ga", 0.8333, 1.0, 0.4366], ["Ga", 0.6667, 0.1667, 0.4366], ["Ga", 0.8333, 0.5, 0.4366], ["Ga", 0.0, 0.8333, 0.4366], ["Ga", 1.0, 0.3333, 0.4366], ["N", 0.0, 0.5, 0.4229], ["N", 0.1667, 0.8333, 0.4229], ["N", 0.0, 0.0, 0.4229], ["N", 0.1667, 0.3333, 0.4229], ["N", 0.3333, 0.6667, 0.4229], ["N", 0.3333, 0.1667, 0.4229], ["N", 0.5, 0.5, 0.4229], ["N", 0.6667, 0.8333, 0.4229], ["N", 0.5, 0.0, 0.4229], ["N", 0.6667, 0.3333, 0.4229], ["N", 0.8333, 0.6667, 0.4229], ["N", 0.8333, 0.1667, 0.4229], ["Ga", 0.0, 0.5, 0.3807], ["Ga", 0.1667, 0.8333, 0.3807], ["Ga", 0.0, 0.0, 0.3807], ["Ga", 0.1667, 0.3333, 0.3807], ["Ga", 0.3333, 0.6667, 0.3807], ["Ga", 0.3333, 0.1667, 0.3807], ["Ga", 0.5, 0.5, 0.3807], ["Ga", 0.6667, 0.8333, 0.3807], ["Ga", 0.5, 0.0, 0.3807], ["Ga", 0.6667, 0.3333, 0.3807], ["Ga", 0.8333, 0.6667, 0.3807], ["Ga", 0.8333, 0.1667, 0.3807], ["N", 0.1667, 0.6667, 0.3669], ["N", 0.3333, 1.0, 0.3669], ["N", 0.1667, 0.1667, 0.3669], ["N", 0.3333, 0.5, 0.3669], ["N", 0.5, 0.8333, 0.3669], ["N", 0.5, 0.3333, 0.3669], ["N", 0.6667, 0.6667, 0.3669], ["N", 0.8333, 1.0, 0.3669], ["N", 0.6667, 0.1667, 0.3669], ["N", 0.8333, 0.5, 0.3669], ["N", 0.0, 0.8333, 0.3669], ["N", 1.0, 0.3333, 0.3669], ["H", 0.3333, 1.0, 0.3449], ["H", 0.1667, 0.1667, 0.3449], ["H", 0.3333, 0.5, 0.3449], ["H", 0.5, 0.8333, 0.3449], ["H", 0.6667, 0.6667, 0.3449], ["H", 0.6667, 0.1667, 0.3449], ["H", 0.8333, 0.5, 0.3449], ["H", 0.0, 0.8333, 0.3449], ["H", 1.0, 0.3333, 0.3449], ["Ga", 0.9949, 0.493, 0.0021], ["Ga", 0.1651, 0.8276, 0.9995], ["Ga", 0.9968, 0.9955, 0.001], ["Ga", 0.1665, 0.331, 0.9987], ["Ga", 0.3301, 0.6594, 0.0028], ["Ga", 0.3293, 0.1577, 0.9975], ["Ga", 0.4959, 0.4943, 0.0007], ["Ga", 0.6666, 0.8306, 0.9995], ["Ga", 0.5015, 0.9954, 0.9989], ["Ga", 0.6595, 0.3301, 0.9987], ["Ga", 0.8332, 0.6663, 0.0013], ["Ga", 0.8306, 0.1618, 0.0014], ["N", 0.1623, 0.6603, 0.015], ["N", 0.3355, 0.9967, 0.0128], ["N", 0.1664, 0.163, 0.013], ["N", 0.3308, 0.4931, 0.0151], ["N", 0.4994, 0.8293, 0.0134], ["N", 0.4927, 0.3261, 0.0136], ["N", 0.6626, 0.6629, 0.0136], ["N", 0.8306, 0.9963, 0.0146], ["N", 0.6648, 0.1657, 0.0131], ["N", 0.8277, 0.4955, 0.0133], ["N", 0.0012, 0.8318, 0.0146], ["N", 0.9981, 0.3272, 0.0142], ["Ga", 0.1661, 0.6665, 0.0564], ["Ga", 0.3339, 0.0003, 0.0552], ["Ga", 0.1675, 0.1668, 0.0552], ["Ga", 0.3328, 0.4983, 0.0564], ["Ga", 0.5005, 0.8335, 0.0558], ["Ga", 0.4984, 0.3318, 0.0555], ["Ga", 0.6657, 0.6664, 0.0558], ["Ga", 0.8332, 0.9995, 0.0563], ["Ga", 0.6661, 0.1669, 0.0555], ["Ga", 0.832, 0.4991, 0.0558], ["Ga", 0.0008, 0.8336, 0.0561], ["Ga", 0.0005, 0.3324, 0.0561], ["N", 0.0, 0.5, 0.0697], ["N", 0.1667, 0.8333, 0.0697], ["N", 0.0, 0.0, 0.0697], ["N", 0.1667, 0.3333, 0.0697], ["N", 0.3333, 0.6667, 0.0697], ["N", 0.3333, 0.1667, 0.0697], ["N", 0.5, 0.5, 0.0697], ["N", 0.6667, 0.8333, 0.0697], ["N", 0.5, 0.0, 0.0697], ["N", 0.6667, 0.3333, 0.0697], ["N", 0.8333, 0.6667, 0.0697], ["N", 0.8333, 0.1667, 0.0697], ["Ga", 0.0, 0.5, 0.1119], ["Ga", 0.1667, 0.8333, 0.1119], ["Ga", 0.0, 0.0, 0.1119], ["Ga", 0.1667, 0.3333, 0.1119], ["Ga", 0.3333, 0.6667, 0.1119], ["Ga", 0.3333, 0.1667, 0.1119], ["Ga", 0.5, 0.5, 0.1119], ["Ga", 0.6667, 0.8333, 0.1119], ["Ga", 0.5, 0.0, 0.1119], ["Ga", 0.6667, 0.3333, 0.1119], ["Ga", 0.8333, 0.6667, 0.1119], ["Ga", 0.8333, 0.1667, 0.1119], ["N", 0.1667, 0.6667, 0.1257], ["N", 0.3333, 1.0, 0.1257], ["N", 0.1667, 0.1667, 0.1257], ["N", 0.3333, 0.5, 0.1257], ["N", 0.5, 0.8333, 0.1257], ["N", 0.5, 0.3333, 0.1257], ["N", 0.6667, 0.6667, 0.1257], ["N", 0.8333, 1.0, 0.1257], ["N", 0.6667, 0.1667, 0.1257], ["N", 0.8333, 0.5, 0.1257], ["N", 0.0, 0.8333, 0.1257], ["N", 1.0, 0.3333, 0.1257], ["Ga", 0.1667, 0.6667, 0.1679], ["Ga", 0.3333, 1.0, 0.1679], ["Ga", 0.1667, 0.1667, 0.1679], ["Ga", 0.3333, 0.5, 0.1679], ["Ga", 0.5, 0.8333, 0.1679], ["Ga", 0.5, 0.3333, 0.1679], ["Ga", 0.6667, 0.6667, 0.1679], ["Ga", 0.8333, 1.0, 0.1679], ["Ga", 0.6667, 0.1667, 0.1679], ["Ga", 0.8333, 0.5, 0.1679], ["Ga", 0.0, 0.8333, 0.1679], ["Ga", 1.0, 0.3333, 0.1679], ["N", 0.0, 0.5, 0.1817], ["N", 0.1667, 0.8333, 0.1817], ["N", 0.0, 0.0, 0.1817], ["N", 0.1667, 0.3333, 0.1817], ["N", 0.3333, 0.6667, 0.1817], ["N", 0.3333, 0.1667, 0.1817], ["N", 0.5, 0.5, 0.1817], ["N", 0.6667, 0.8333, 0.1817], ["N", 0.5, 0.0, 0.1817], ["N", 0.6667, 0.3333, 0.1817], ["N", 0.8333, 0.6667, 0.1817], ["N", 0.8333, 0.1667, 0.1817], ["Ga", 0.0, 0.5, 0.2238], ["Ga", 0.1667, 0.8333, 0.2238], ["Ga", 0.0, 0.0, 0.2238], ["Ga", 0.1667, 0.3333, 0.2238], ["Ga", 0.3333, 0.6667, 0.2238], ["Ga", 0.3333, 0.1667, 0.2238], ["Ga", 0.5, 0.5, 0.2238], ["Ga", 0.6667, 0.8333, 0.2238], ["Ga", 0.5, 0.0, 0.2238], ["Ga", 0.6667, 0.3333, 0.2238], ["Ga", 0.8333, 0.6667, 0.2238], ["Ga", 0.8333, 0.1667, 0.2238], ["N", 0.1667, 0.6667, 0.2376], ["N", 0.3333, 1.0, 0.2376], ["N", 0.1667, 0.1667, 0.2376], ["N", 0.3333, 0.5, 0.2376], ["N", 0.5, 0.8333, 0.2376], ["N", 0.5, 0.3333, 0.2376], ["N", 0.6667, 0.6667, 0.2376], ["N", 0.8333, 1.0, 0.2376], ["N", 0.6667, 0.1667, 0.2376], ["N", 0.8333, 0.5, 0.2376], ["N", 0.0, 0.8333, 0.2376], ["N", 1.0, 0.3333, 0.2376], ["H", 0.3333, 1.0, 0.2596], ["H", 0.1667, 0.1667, 0.2596], ["H", 0.3333, 0.5, 0.2596], ["H", 0.5, 0.8333, 0.2596], ["H", 0.6667, 0.6667, 0.2596], ["H", 0.6667, 0.1667, 0.2596], ["H", 0.8333, 0.5, 0.2596], ["H", 0.0, 0.8333, 0.2596], ["H", 1.0, 0.3333, 0.2596], ["Ti", 0.6067, 0.435, 0.7687], ["O", 0.0145, 0.5713, 0.7461], ["Ti", 0.3516, 0.5105, 0.9382], ["N", 0.7164, 0.0481, 0.8444], ["O", 0.7123, 0.1745, 0.7438], ["O", 0.2455, 0.996, 0.8079], ["Ti", 0.5236, 0.1091, 0.7501], ["Ti", 0.6869, 0.0122, 0.9395], ["O", 0.869, 0.3711, 0.6971], ["N", 0.3115, 0.1369, 0.954], ["O", 0.0022, 0.8742, 0.915], ["N", 0.2014, 0.7558, 0.6983], ["O", 0.6971, 0.4604, 0.8612], ["O", 0.7, 0.8634, 0.9597], ["O", 0.6526, 0.6732, 0.86], ["Ga", 0.2976, 0.6782, 0.7139], ["O", 0.2017, 0.2824, 0.7906], ["O", 0.955, 0.8291, 0.7444], ["Ti", 0.825, 0.9889, 0.6601], ["O", 0.8086, 0.971, 0.7448], ["O", 0.762, 0.9326, 0.9078], ["Ti", 0.8896, 0.6343, 0.74], ["O", 0.6078, 0.7464, 0.7487], ["O", 0.4905, 0.8243, 0.7023], ["O", 0.9323, 0.7952, 0.8603], ["O", 0.5134, 0.0115, 0.7878], ["N", 0.8554, 0.897, 0.6929], ["Ga", 0.7753, 0.7069, 0.6796], ["Ti", 0.8282, 0.1376, 0.876], ["Ti", 0.4775, 0.3075, 0.9373], ["O", 0.7615, 0.6376, 0.7682], ["Ga", 0.313, 0.098, 0.8394], ["O", 0.2012, 0.6285, 0.8625], ["N", 0.6032, 0.6637, 0.6967], ["Ti", 0.0375, 0.4729, 0.8839], ["Ti", 0.4692, 0.5864, 0.7304], ["O", 0.9127, 0.3193, 0.8571], ["O", 0.5078, 0.8152, 0.8709], ["Ti", 0.6833, 0.8764, 0.7142], ["O", 0.6154, 0.3243, 0.9602], ["O", 0.4711, 0.4761, 0.9605], ["O", 0.9953, 0.0003, 0.6427], ["Ga", 0.1569, 0.6426, 0.9487], ["Ti", 0.8015, 0.8342, 0.7687], ["O", 0.3757, 0.842, 0.8265], ["N", 0.5217, 0.0328, 0.6465], ["O", 0.712, 0.8212, 0.8067], ["O", 0.8475, 0.6101, 0.7011], ["N", 0.3484, 0.6974, 0.6466], ["O", 0.7553, 0.4336, 0.7465], ["O", 0.162, 0.9942, 0.6968], ["O", 0.4752, 0.4972, 0.6433], ["N", 0.3584, 0.9131, 0.9046], ["Ga", 0.9118, 0.3344, 0.8176], ["O", 0.0946, 0.1425, 0.9054], ["O", 0.8993, 0.1745, 0.8022], ["O", 0.3514, 0.2824, 0.8442], ["O", 0.3594, 0.3712, 0.9129], ["Ti", 0.463, 0.614, 0.6672], ["N", 0.7236, 0.3447, 0.6473], ["O", 0.4803, 0.4466, 0.7463], ["Ga", 0.2887, 0.9584, 0.9375], ["O", 0.0235, 0.5462, 0.6456], ["Ti", 0.3476, 0.739, 0.8918], ["Ti", 0.3114, 0.897, 0.7898], ["Ti", 0.1365, 0.5337, 0.7672], ["O", 0.501, 0.1329, 0.848], ["O", 0.999, 0.4797, 0.962], ["Ti", 0.856, 0.343, 0.7358], ["O", 0.8365, 0.7014, 0.963], ["Ti", 0.0422, 0.1845, 0.7717], ["N", 0.5604, 0.4635, 0.8085], ["O", 0.0916, 0.4724, 0.8085], ["N", 0.4541, 0.6657, 0.9138], ["N", 0.1587, 0.3233, 0.9571], ["O", 0.8226, 0.6394, 0.6471], ["N", 0.1779, 0.8093, 0.9601], ["O", 0.161, 0.8487, 0.6419], ["O", 0.7528, 0.3495, 0.8121], ["O", 0.3183, 0.9358, 0.7513], ["O", 0.8307, 0.162, 0.9601], ["Ga", 0.3515, 0.395, 0.8129], ["O", 0.0046, 0.3363, 0.7562], ["Ga", 0.9943, 0.322, 0.9451], ["Ti", 0.2633, 0.6422, 0.8245], ["O", 0.1998, 0.7046, 0.7898], ["Ga", 0.5047, 0.8735, 0.6616], ["Ga", 0.2899, 0.9424, 0.7108], ["O", 0.2081, 0.0508, 0.8717], ["Ti", 0.8577, 0.4871, 0.668], ["N", 0.6577, 0.8335, 0.6466], ["Ga", 0.0115, 0.9782, 0.7183], ["Ga", 0.1617, 0.0084, 0.6574], ["Ti", 0.8459, 0.8269, 0.9393], ["Ga", 0.5046, 0.0844, 0.8908], ["O", 0.9496, 0.3088, 0.9074], ["O", 0.3066, 0.6203, 0.9641], ["O", 0.3331, 0.5363, 0.6963], ["O", 0.9895, 0.9983, 0.961], ["Ti", 0.0249, 0.9626, 0.8815], ["O", 0.6753, 0.1024, 0.9026], ["O", 0.4979, 0.2344, 0.905], ["Ti", 0.2463, 0.2754, 0.8814], ["N", 0.3888, 0.5795, 0.8197], ["O", 0.9393, 0.5625, 0.8877], ["O", 0.7305, 0.0419, 0.6887], ["Ti", 0.8167, 0.6355, 0.8791], ["Ga", 0.1894, 0.7114, 0.6596], ["Ti", 0.6157, 0.3509, 0.8325], ["O", 0.4682, 0.0962, 0.7129], ["O", 0.9518, 0.9919, 0.7904], ["Ga", 0.549, 0.0028, 0.8269], ["O", 0.7372, 0.6793, 0.9099], ["N", 0.3021, 0.5917, 0.7483], ["Ti", 0.8468, 0.007, 0.8222], ["O", 0.1798, 0.3766, 0.8717], ["O", 0.5391, 0.9936, 0.9592], ["O", 0.3018, 0.165, 0.6432], ["O", 0.5136, 0.2443, 0.7702], ["O", 0.9399, 0.0558, 0.858], ["Ga", 0.1444, 0.1516, 0.9439], ["Ti", 0.6166, 0.7568, 0.8911], ["Ga", 0.6939, 0.1686, 0.6619], ["O", 0.8459, 0.1595, 0.6424], ["O", 0.0876, 0.1387, 0.7386], ["O", 0.1804, 0.5739, 0.9143], ["Ga", 0.5836, 0.6463, 0.8231]]}, "definitions": "The barrier for holes is the channel's valence edge less the insulator's, and that for electrons is the insulator's conduction edge less the channel's. By our own rule, the glass's valence edge passes over one filled level for every 20 anions, which in oxides usually puts it 0.2 to 0.7 eV under the highest, and with nitrogen can put it further. Its conduction edge passes over up to as many empty levels that are spread over fewer than ten atoms.", "run_times": ["r²SCAN and HSE06 on the channel's crystal (4 atoms): 11 s on 16 vCPUs (Intel Xeon).", "melt, quench and vibrations of the glass with PET-MAD, 6 runs (113 atoms): 3,117 to 3,287 s each on 4 vCPUs (AMD EPYC).", "r²SCAN relaxation of the glass in the DFT code, 6 runs (113 atoms): 217 to 838 s each on 16 vCPUs (AMD EPYC, Intel Xeon).", "levels of the glass in the DFT code, once with HSE06 and twice with dielectric-dependent PBE0, 6 runs (113 atoms): 338 to 875 s each on 16 vCPUs (AMD EPYC, Intel Xeon).", "melt and quench of the insulator on the channel with PET-MAD, 10 runs (295 atoms): 1,272 to 5,015 s each on 16 vCPUs (AMD EPYC).", "r²SCAN relaxation of the stack in the DFT code, 10 runs (385 atoms): 365 to 771 s each on 16 vCPUs (AMD EPYC, Intel Xeon)."]}